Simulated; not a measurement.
{"formula": "(C8H14N2)Cl2", "space_group": "P-1", "property": "relaxed structure and formation energy", "method": {"name": "r²SCAN+rVV10", "program": "dft", "known_error": "On molecular and organic crystals with hydrogen in our tests, none with a Hubbard U, it put 14 formation energies 0.1 eV per atom below their measured enthalpies, and made volumes 5% too small, on average. Its competing phases and elements may have used any of our builds. Put on one zero, their energies agreed within 0.13 meV per atom in nine of ten, but about one magnetic run in fifty ended in another state."}, "notes": ["The hull is built from a list of measured and predicted phases of these elements, in the same method. Most of those were relaxed by a learned potential and then loosely by DFT, which in a few left the potential's cell as it was.", "The formation energy leaves out zero-point energy, which matters with so much hydrogen, and in our tests those of compounds rich in N–H bonds lay 0.06 to 0.19 eV per atom below their measured enthalpies.", "The cohesive energy is relative to free atoms, and not to free molecules.", "An organic compound can lie far above the hull and still keep, since its bonds change only over high barriers.", "A label such as C1 counts that element's sites, in the structure's order.", "The formation energy is relative to graphite, H₂ molecules, N₂ molecules and Cl₂ molecules.", "Our list of phases has no other structure of this formula, so none was compared.", "In a crystal of molecules, the gap in r²SCAN+rVV10 was typically 35 to 45% narrower than by G₀W₀ in our tests."], "values": {"formation_energy_eV_per_atom": -0.288, "energy_above_hull_meV_per_atom": 112, "cohesive_energy_eV_per_atom": 4.39, "band_gap_eV": 4.17, "gap_is_direct": false, "least_direct_gap_eV": 4.36, "density_g_per_cm3": 1.47, "volume_Å3_per_atom": 9.11, "magnetic_order": "none", "dimensions_of_bonding": 0, "is_polar": false, "nearest_neighbours_Å": {"H–N": 1.03, "C–H": 1.09, "C–C": 1.39, "H–Cl": 2.14}, "neighbours": {"C1 and C3": "1 H at 1.09 Å and 2 C at 1.39 Å (C–C–C 120°)", "C2": "3 C (2 at 1.39 and 1 at 1.50 Å)", "C4": "2 H at 1.09 Å (110° apart), 1 N at 1.50 Å and 1 C at 1.50 Å (N–C–C 112°)", "H1, H3 and H4": "1 N at 1.03 to 1.04 Å, facing 1 Cl at 2.14 to 2.21 Å (N–H···Cl 154 to 178°)", "H2, H5, H6 and H7": "1 C at 1.09 Å", "N": "3 H (1 at 1.03 and 2 at 1.04 Å) and 1 C at 1.50 Å", "Cl": "3 H (1 at 2.14 and 2 at 2.21 Å)"}, "lowest_mixture_of_other_formulas": [{"formula": "NH4Cl", "space_group": "P-43m", "share_of_atoms": 0.462, "formation_energy_eV_per_atom": -0.706, "structure_is_from": "the Materials Project"}, {"formula": "CH4", "space_group": "I-43m", "share_of_atoms": 0.288, "formation_energy_eV_per_atom": -0.258, "structure_is_from": "the Materials Project"}, {"formula": "C", "share_of_atoms": 0.25}], "energy_above_that_mixture_meV_per_atom": 112}, "measured": ["Measured at 100 K: a = 4.350 Å, b = 5.809 Å, c = 10.197 Å, α = 101.84°, β = 99.73° and γ = 93.80° (Arkenbout et al., Acta Crystallographica E, 2007; COD 2212131). The relaxed volume is 4.2% smaller. In the measured cell, the relaxed fractional coordinates put every atom but H within 0.08 Å of its measured place, and every H within 0.22 Å. A measured place of H is often rough, above all where it was found with X-rays, which hardly see H and put it too near the atom that it is bonded to.", "Measured: volume 9.51 Å³/atom (100 K, diffraction)."], "structure": {"cell": {"a": 4.233, "b": 5.735, "c": 10.189, "alpha": 101.61, "beta": 99.43, "gamma": 95.65}, "sites": [["C", "2i", 0.0579, 0.2428, 0.0627], ["C", "2i", 0.1115, 0.9182, 0.8792], ["C", "2i", 0.1682, 0.1615, 0.9428], ["C", "2i", 0.237, 0.8329, 0.751], ["H", "2i", 0.0925, 0.7801, 0.5398], ["H", "2i", 0.1056, 0.4318, 0.113], ["H", "2i", 0.1222, 0.0332, 0.3727], ["H", "2i", 0.1878, 0.3336, 0.3847], ["H", "2i", 0.302, 0.2866, 0.898], ["H", "2i", 0.3132, 0.6555, 0.7454], ["H", "2i", 0.4378, 0.9612, 0.744], ["N", "2i", 0.0136, 0.1878, 0.3742], ["Cl", "2i", 0.3562, 0.7061, 0.3768]], "relaxed_in": "r²SCAN+rVV10", "before_relaxation": {"source": "a measured one from the Crystallography Open Database", "space_group": "P-1", "cell": {"a": 4.35, "b": 5.809, "c": 10.197, "alpha": 101.84, "beta": 99.73, "gamma": 93.8}, "sites": [["C", "2i", 0.0593, 0.2376, 0.0657], ["C", "2i", 0.104, 0.9196, 0.8776], ["C", "2i", 0.1633, 0.1577, 0.9444], ["C", "2i", 0.2247, 0.8352, 0.7471], ["H", "2i", 0.067, 0.771, 0.549], ["H", "2i", 0.099, 0.394, 0.112], ["H", "2i", 0.123, 0.057, 0.373], ["H", "2i", 0.169, 0.323, 0.384], ["H", "2i", 0.276, 0.268, 0.905], ["H", "2i", 0.299, 0.68, 0.742], ["H", "2i", 0.392, 0.95, 0.739], ["N", "2i", 0.0288, 0.1941, 0.376], ["Cl", "2i", 0.3455, 0.7059, 0.3771]]}}, "notes_on_the_results": {"notes": ["DFT reaches this structure both by itself and after a learned potential has taken the relaxation's first steps. No distortion of lower symmetry was looked for, except any that an order of spins or orbitals brings, so the crystal may be unstable against one.", "The strongest bonds, judged by their lengths, form separate C₈H₁₄N₂ groups and single Cl atoms, and the shortest contact between those is H–Cl at 2.14 Å. Between atoms other than H it is N–Cl at 3.17 Å.", "No moments survive from a start with parallel spins.", "The band gap is indirect, from the zone-boundary point k = (0.5, 0, 0) to the zone-boundary point k = (0, 0.5, 0). The least direct gap lies at the zone-boundary point k = (0, 0.5, 0). Here k is in the reciprocal axes of the conventional cell."]}, "run_times": {"relaxation_and_ground_state": ["The learned potential PET-MAD, first guess at the structure, which DFT may not use (26 atoms): 17 s on 4 vCPUs (AMD EPYC).", "r²SCAN+rVV10 single point, 2 runs (26 atoms, 40 k-points, spin-polarised): 6 to 8 s each on 16 vCPUs (AMD EPYC).", "r²SCAN+rVV10 relaxation, 5 runs (26 atoms): from 7 s (40 k-points, 2 steps) to 16 s (40 k-points, 13 steps) on 16 vCPUs (AMD EPYC), summing to 57 s.", "r²SCAN+rVV10 single point with band energies, 3 runs (26 atoms, 40 k-points): from 5 s (bands at 37 k-points) to 6 s (bands at 136 k-points) on 16 vCPUs (AMD EPYC), summing to 16 s.", "Together these used 24 vCPU-minutes."]}}